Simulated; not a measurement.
{"formula": "Na2LiTaSe4", "space_group": "P-42m", "property": "refractive index and optical absorption", "method": {"name": "r²SCAN+rVV10 by independent particles, moved to HSE06's gap, without excitons, local fields, phonons or spin–orbit coupling", "program": "dft", "known_error": "In our tests on 54 crystals with direct gaps over 1.2 eV, it missed the refractive index measured below the gap by 3% on average, while Abbe numbers were about a quarter too high, and absorption near the edge was often only half the measured."}, "notes": ["The onsets share the error of HSE06's gap. In our tests on 150 semiconductors to which it gave 1 to 4 eV, HSE06 missed the measured gap by 0.3 eV on average, and was up to about 1 eV too narrow in ionic ones.", "The remaining notes are on the crystal's structure and ground state.", "The gap in r²SCAN+rVV10 is typically 20 to 30% too narrow, by our tests."], "structure": {"cell": {"a": 7.032, "c": 6.249}, "sites": [["Na", "2e", 0.5, 0, 0], ["Li", "1b", 0.5, 0.5, 0.5], ["Ta", "1d", 0.5, 0.5, 0], ["Se", "4n", 0.305, 0.305, 0.2273]], "relaxed_in": "r²SCAN+rVV10", "starting_structure": "a calculated one from the Open Quantum Materials Database"}, "values": {"refractive_index_at_long_wavelengths": 1.86, "electronic_permittivity": 3.45, "refractive_index_at_589_nm": 1.95, "refractive_index_at_589_nm_by_polarisation": {"across c": 1.94, "along c": 1.98}, "birefringence_at_long_wavelengths": 0.032, "birefringence_at_589_nm": 0.043, "abbe_number": 12, "onset_of_direct_absorption_at_1_per_μm_eV": 3.69, "onset_above_band_gap_eV": 0.2, "onset_of_direct_absorption_at_10_per_μm_eV": 3.71, "direct_absorption_at_589_nm_per_μm": 0, "efficiency_of_an_ideal_solar_cell_0.5_μm_thick_by_direct_absorption_percent": 0.6}, "ground_state": {"method": "r²SCAN+rVV10", "program": "dft", "energy_above_hull_meV_per_atom": 83, "magnetic_order": "none"}, "notes_on_the_results": {"notes": ["Every transition is moved up by 0.60 eV, which makes the least direct gap 3.69 eV, as in HSE06. The band gap in HSE06 is 3.49 eV, and without phonons nothing is absorbed between the two.", "The transition across r²SCAN+rVV10's least direct gap, at Γ, is allowed: its Kane energy 2|p|²/m is 1.03 eV, as a mean over polarisations (0.00 across c and 3.1 along c).", "The polarisations' onsets lie close together: their spread, from where one reaches 1 per μm to where all do, is 0.04 eV.", "Up to 11 eV, the mean ε₂, smoothed by 0.1 eV, has 6 peaks, of which the lowest in energy and the most prominent are 5.1 at 4.1 eV, 5.9 at 4.9 eV, 3.8 at 6.1 eV and 6.0 at 7.2 eV."]}, "run_times": {"this_property": ["HSE06 single point with band energies (8 atoms, 36 k-points, bands at 7 k-points): 44 s on 16 vCPUs (Intel Xeon).", "r²SCAN+rVV10 single point with independent-particle optics (8 atoms, 48 k-points, 12-point k-mesh for the optics, 107 bands, k·p interpolation between the k-points): 62 s on 4 vCPUs (Intel Xeon).", "r²SCAN+rVV10 single point with independent-particle optics (8 atoms, 48 k-points, 1 k-point for the optics, 26 empty bands): 30 s on 4 vCPUs (Intel Xeon).", "Together these used 18 vCPU-minutes."]}}